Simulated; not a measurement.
{"formula": "Mg5AgAu3", "space_group": "P6_3/mcm", "property": "orbital make-up of the electronic states", "method": {"name": "r²SCAN, with Löwdin's projections of the states", "program": "our DFT code", "known_error": "In our tests on 61 crystals, our DFT code and VASP agreed within 0.05 eV on a centre and 1 point on a share nine times in ten, but another choice of orbitals often changes a share by 10 to 60% of itself, and typically moves a centre by 0.1 eV, or by 0.3 for an early metal's d and 0.7 for a metal's p."}, "notes": ["Our DFT code projects the states on free atoms' orbitals, made orthogonal by Löwdin's method, and our own script averages over energy, so counts and shares are approximate.", "A shell's centre is the mean energy of the middle 80% of its filled states, over all its element's atoms, and its marks are the means around their 10% and 90% points. Its count includes its share of the bonds, so a formally empty shell has one too.", "Energies are from the Fermi level, and states are counted down to −12 eV. A shell may have gaps between its marks, so its centre is a mean and needn't be a level. Weight in a distant band can pull a mark far out, and the centre too.", "Densities of states are of both spins, and are converged to about 5%, except beside narrow peaks and in dips. Those at the Fermi level are averaged over about 0.1 eV, so beside a steep edge they take in its tail.", "These states are calculated without spin–orbit coupling, which would split Au 5d."], "caution": "Some of these results are doubtful; see the notes after them.", "structure": {"cell": {"a": 8.105, "c": 5.755}, "sites": [["Mg", "4d", "1/3", "2/3", 0], ["Mg", "6g", 0.3032, 0, 0.25], ["Ag", "2b", 0, 0, 0], ["Au", "6g", 0.6358, 0, 0.25]], "relaxed_in": "r²SCAN", "starting_structure": "a calculated one from the Alexandria database"}, "values": {"filled_shells": {"Ag 4d": {"electrons_per_atom": 9.9, "centre_eV": -5.17, "lower_mark_eV": -6.1, "upper_mark_eV": -4.1}, "Au 5d": {"electrons_per_atom": 9.8, "centre_eV": -5.02, "lower_mark_eV": -5.8, "upper_mark_eV": -4.2}}, "states_at_the_fermi_level_per_eV_per_atom": 0.26, "mean_states_per_eV_per_atom_in_ranges_from_the_fermi_level": {"−1.5 to 0 eV": 0.3, "−0.3 to 0 eV": 0.3, "0 to 0.3 eV": 0.25, "0 to 1.5 eV": 0.26}, "shares_at_the_fermi_level_percent": {"Au 5d": 4, "Ag 4d": 1, "the rest": 95}, "states_at_the_fermi_level_per_eV_per_atom_of_its_element": {"Ag 4d": 0.022, "Au 5d": 0.032}}, "ground_state": {"method": "r²SCAN", "program": "our DFT code", "energy_above_hull_meV_per_atom": 18, "magnetic_order": "none"}, "notes_on_the_results": {"notes": ["Within 1.5 eV of the Fermi level the density of states, per eV and atom and averaged over about 0.1 eV, is highest (0.33) at −0.70 eV. Within 1.5 eV of the Fermi level it is lowest (0.23) at −1.45 eV.", "The rest of the states lies in shells that aren't named, such as most elements' outer s, or in no orbital, as between the atoms. At the Fermi level it is so large that the named shells are a poor description. Most metals' empty p shells aren't projected on, so their neighbours' counts and shares take in part of that weight."]}, "run_times": {"this_property": ["Our DFT code, r²SCAN single point with density of states (18 atoms, 150 k-points, 1,200-point k-mesh for the density of states): 34 s on 16 vCPUs (AMD EPYC)."]}}